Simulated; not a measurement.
{"formula": "MgMoO4", "space_group": "P2/c", "property": "point defect", "of": {"defect": "Nb on Mo's site"}, "method": {"name": "HSE06 supercell at one k-point, with the atoms held where r²SCAN left them after a search in PBEsol, and corrected for its size", "program": "VASP 6.6.1, with our DFT code for the band gap and the permittivities, and pydefect 0.10.1 for the correction", "known_error": "Only two deep acceptors' levels were checked, which were 0.06 and 0.13 eV deeper than measured."}, "notes": ["Charges from +3 to −1 were calculated, in a supercell of 96 atoms whose images lie 11.0 Å apart. There, at one mean-value k-point, away from Γ, VASP relaxed 16 defect structures with PBEsol, and then, with r²SCAN, the best at each charge that the defect held. A relaxation stops, often at its first step in the second functional, once it is predicted to gain under 4 meV more in the first or 8 meV in the second, and that gain is counted. One that runs out of steps may have up to 50 meV left. The size correction (after Kumagai and Oba) uses a static permittivity of 11.3 to 19.8 by axis.", "VASP then ran HSE06 on five of the defect's structures and on the perfect cell, with the atoms held. Those are the states that were stable in r²SCAN or might become so, with any other spin that lay lowest in PBEsol but that neither of the two could hold, and the hybrid hasn't tested any other charge. The valence-band top is the perfect cell's highest level, moved by r²SCAN's step from its k-point to the true top, and the gap of 3.9 eV is HSE06's by our DFT code.", "Where Nb has a partly filled d or f shell, its levels are less sure, since its structures and spins come from semilocal functionals, and a hybrid too can misplace such a shell.", "This Nb has no valence electron left to give once the defect's charge is −1, so at +3 the further holes are on the host's atoms. Only the nearest neighbours are listed, so longer bonds may be left out.", "In such a compound of Mo, HSE06's gap may be too wide as well as too narrow, and the levels' depths err with it.", "The remaining notes are on the crystal's structure and ground state.", "The gap in r²SCAN is typically 20 to 30% too narrow, by our tests."], "caution": "Some of these results are doubtful; see the notes after them.", "values": {"host_band_gap_eV": 3.95, "stable_charges": null, "transition_levels": [{"charges": "+3/0", "above_valence_band_eV": null, "below_conduction_band_eV": null}, {"charges": "0/-1", "above_valence_band_eV": 1.08, "below_conduction_band_eV": 2.86}]}, "structure": {"cell": {"a": 4.691, "b": 5.701, "c": 4.884, "beta": 89.98}, "sites": [["Mg", "2e", 0, 0.177, 0.25], ["Mo", "2f", 0.5, 0.6895, 0.25], ["O", "4g", 0.2438, 0.1217, 0.5975], ["O", "4g", 0.2836, 0.3931, 0.0591]], "relaxed_in": "r²SCAN", "starting_structure": "a calculated one from the Materials Cloud three-dimensional crystals database, as copied in the data set Massive Atomic Diversity"}, "ground_state": {"method": "r²SCAN", "program": "our DFT code", "energy_above_hull_meV_per_atom": 6, "magnetic_order": "none"}, "notes_on_the_results": {"notes": ["The study in r²SCAN has these doubts. The closed shell at a charge of +1 came out unstable beside a stable open one, from whose structure it wasn't started. So a lower form or spin of it may have been missed, and its energy and levels aren't settled. The hybrid ran only on its structures, so a level beside a charge of +1 isn't settled here either.", "As the Fermi level rises through the gap, the defect's charge seems to go from +3 to 0, then −1. (+3/0) isn't settled, and came out 0.71 eV above the valence-band top and 3.24 eV below the conduction-band bottom. It takes more than one electron at once (negative U), and there the charge +2 lies 0.26 eV higher and +1 lies 0.69 eV higher. (0/−1) lies 1.08 eV above the valence-band top and 2.86 eV below the conduction-band bottom.", "Counting from the valence-band top, the study from r²SCAN's energies, in the same gap, has (+3/0) at 0.58 eV; (0/−1) at 1.15 eV. Not all of that study's levels are settled.", "At a charge of −1, it has 6 O at 1.86 to 2.25 Å, where Mo had 6 O at 1.78 to 2.18 Å. At a charge of 0, with one unpaired electron and 73% of the atoms' spin on one O, it has 6 O at 1.86 to 2.23 Å, where Mo had 6 O at 1.78 to 2.18 Å. At a charge of +3, it has 5 O at 1.86 to 2.13 Å, where Mo had 4 O at 1.78 to 1.88 Å (of which 1 O is now 2.30 Å away), and lies 0.5 Å off the site, and one O atom has moved 1.7 Å off its site, and two O have formed a bond of 1.45 Å.", "At a charge of +2, HSE06 leaves a force of 1.4 eV/Å, net of any in the perfect cell, on an atom of a localised state that misses being stable by 0.26 eV, so that state might gain up to some tenths of an eV by relaxing.", "The remaining notes are on the crystal's structure and ground state.", "The crystal lies 6 meV per atom above another structure of this formula, a measured one (COD 2300504) in space group C2/m."]}, "run_times": {"this_property": ["Our DFT code, r²SCAN single point (12 atoms, 72 k-points): 7 s on 4 vCPUs (AMD EPYC).", "Our DFT code, HSE06 single point with band energies (12 atoms, 72 k-points, bands at 5 k-points): 58 s on 16 vCPUs (AMD EPYC).", "Our DFT code, r²SCAN single point with band energies (12 atoms, 160 k-points, bands at 4 k-points): 10 s on 4 vCPUs (AMD EPYC).", "Our DFT code, r²SCAN DFPT Γ-point phonons, permittivity and Born charges with their ground state (12 atoms, 108 k-points, further k-points of its own for the field's response): 21 s on 16 vCPUs (Intel Xeon).", "pydefect, finite-size charge corrections, 21 runs: 2 to 3 s each on 4 vCPUs, summing to 49 s.", "Its runs, timed or not, include those on the perfect crystal, and the semilocal search for the defect's structures."]}}